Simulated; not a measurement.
{"material": "amorphous La₂O₃", "defect": "interstitial H", "method": "These results are calculated by density functional theory, in the hybrid HSE06 unless a key names another functional. The film is modelled by 6 periodic cells, with no surface, which were chosen from 9 for a low energy and a wide gap. First the learned potential PET-MAD-S 1.6 quenched them from the melt at about 400 K/ps, with springs to keep hot anions from pairing. r²SCAN then aged each by keeping whichever of over 100 local disturbances lowered it, and r²SCAN+rVV10 relaxed it to zero stress. Plain r²SCAN then relaxed its atoms once more. Each site is a random hollow of a cell. The film only relaxes about the defect, and isn't melted or annealed with it, so an impurity that was there during growth may be bonded otherwise. The search can move the defect by a bond or more, and to another place at each charge. Our plane-wave PAW DFT code relaxed each charge at fixed volume and spin, first in r²SCAN (500 eV) from distorted starts and from the neighbouring charges' structures, and then in HSE06 (450 eV) from the best of those, at Γ. Spin–orbit coupling and zero-point motion are left out. Charged cells have Kumagai and Oba's correction, and vertical levels that of Gake et al., both in our own code, with the film's dielectric constants from perturbation theory in r²SCAN, at Γ in one to three of its cells.", "known_error": "In our tests, mostly on vacancies, H and main-group guests in oxides and nitrides, a site's thermodynamic level in HSE06 moved by 0.05 eV in VASP at the same structures (root mean square), by 0.2 in a cell four times as large, and by 0.2 with 60% more starts, which moved a mean of six sites by 0.1. Most hardly moved, and a few by 1 eV or more. Those starts moved HSE06's vertical levels by 0.4 eV, and formation energies in both HSE06 and r²SCAN by 0.2, apart from two sites in Si₃N₄. Where we compared them, HSE06's gaps of such cells lay from about 1.5 eV under measured ones (SiO₂ and AlN) to about 1 over (Nb₂O₅), so whether a level near an edge is in a real film's gap isn't settled.", "check_against_measurements": "In HSE06, eleven vertical levels in amorphous oxides were 0.9 eV from measured absorption, photoemission and detrapping energies (root mean square), which misses our bar of 0.6, though an absorption also has the attraction that these leave out. The error in a change was 1.2 eV, against 2.1 for predicting none. HSE06's thermodynamic levels in two silicate glasses failed against redox potentials in melts: under 80% of pairs were in order, and changes were worse than predicting none. A melt compensates each charge and these cells don't, and the errors follow the defect's charge, by about 1 eV for each unit.", "definitions": "A level is the Fermi level at which two relaxed charges are equal in energy, whatever barrier lies between them. A vertical level keeps the atoms of its first charge, and has no attraction between electron and hole. Each method's edges are its own highest filled and lowest empty levels of the same cell with nothing added. They can be tail states, and they and the film's own traps can lie on the miscoordinated atoms that a fast quench leaves. U is the level at which a charge gains an electron less that at which it loses one. It is given only at sites where every carrier is on or beside the defect, so its mean needn't be the difference of the mean levels. A carrier counts as spread if under about half of it lies in a sphere of 15 atoms' volume. So small a cell can't hold a shallow, hydrogen-like state. A state with no unpaired electron is spin-restricted. Each method has its own state of each charge, which is the lowest that it found, except that one with a spread carrier has to be 0.7 eV lower to count, and one with a carrier trapped elsewhere 0.5 eV. Charges that weren't tried can be lower, as the film itself can trap further carriers. A bond is any contact within 0.45 Å of the covalent radii's sum that no third atom bridges at over 80°. Formation energies have the Fermi level at the method's own valence edge, and exchange atoms with H₂ molecules. They leave out what the glass itself gained, where undoing the defect shows a gain. An atom's spin or share is that in its Voronoi cell.", "charges_tried": ["+1", "0", "−1"], "site": "8 of 12", "place_angstrom": [4.24, 7.94, 6.79], "the_host_cells_atoms_by_number_of_bonds_in_r2scan": {"La": {"5": 3, "6": 22, "7": 17}, "O": {"3": 2, "4": 45, "5": 16}}, "structure_before_relaxing_made_from_the_r2scan_host": {"lattice_angstrom": [[12.335, 0.01, 0.877], [-0.002, 11.913, -0.196], [0.878, -0.191, 12.396]], "positions_angstrom": {"La1": [11.72, 5.11, 2.46], "La2": [-0.55, 11.29, 6.89], "La3": [0.9, 1.71, 1.1], "La4": [11.91, 8.24, 10.0], "La5": [2.47, 1.95, 6.88], "La6": [9.35, 4.81, 5.57], "La7": [5.28, 7.83, 4.28], "La8": [2.35, 6.82, 10.93], "La9": [1.89, 8.21, 2.51], "La10": [5.73, 7.85, 12.79], "La11": [8.53, 6.84, 8.87], "La12": [2.26, 8.27, 6.53], "La13": [7.99, 1.18, 5.45], "La14": [11.58, 1.24, 11.37], "La15": [8.39, 9.95, 6.96], "La16": [6.01, 4.24, 5.28], "La17": [12.45, 4.73, 8.74], "La18": [10.78, 10.87, 4.15], "La19": [6.68, 4.96, 1.93], "La20": [8.9, 7.6, 3.57], "La21": [12.09, 2.6, 5.4], "La22": [7.6, 1.67, 12.26], "La23": [9.28, 2.29, 2.24], "La24": [8.81, 10.61, 10.52], "La25": [4.78, 1.64, 3.23], "La26": [5.71, 0.94, 9.25], "La27": [4.99, 11.0, 5.89], "La28": [4.18, 5.23, 8.03], "La29": [11.47, 10.15, 0.89], "La30": [1.86, 11.37, 3.78], "La31": [7.36, 10.86, 2.18], "La32": [6.46, 4.61, 10.71], "La33": [4.02, 11.33, 0.02], "La34": [5.31, 8.68, 8.92], "La35": [8.42, 8.11, 0.33], "La36": [2.36, 10.85, 9.66], "La37": [3.16, 4.82, 1.18], "La38": [2.68, 2.66, 10.33], "La39": [10.42, 4.86, 11.69], "La40": [9.26, 2.66, 8.71], "La41": [11.43, 7.8, 6.16], "La42": [2.6, 4.99, 4.57], "O43": [13.7, 0.99, 9.83], "O44": [10.68, 9.62, 11.58], "O45": [9.04, 0.3, 3.48], "O46": [5.75, 0.48, 1.49], "O47": [4.12, 3.51, 6.28], "O48": [9.9, 0.02, 6.37], "O49": [3.83, 12.54, 10.68], "O50": [4.22, 10.81, 8.15], "O51": [10.41, 9.34, 8.23], "O52": [6.82, 8.51, 2.63], "O53": [7.16, 2.91, 3.63], "O54": [9.44, 6.22, 1.58], "O55": [1.07, 9.84, 7.94], "O56": [4.53, 5.93, 11.65], "O57": [6.68, -0.18, 10.95], "O58": [13.6, 3.72, 6.82], "O59": [6.92, 11.98, 7.09], "O60": [12.28, 0.83, 3.84], "O61": [8.77, 4.7, 9.81], "O62": [4.46, 9.42, 14.0], "O63": [2.85, 0.79, 2.04], "O64": [1.49, 7.08, 4.57], "O65": [8.97, 3.46, 13.06], "O66": [13.6, 8.9, 11.7], "O67": [9.36, 6.72, 6.78], "O68": [0.82, 0.82, 5.74], "O69": [2.44, 3.52, 12.39], "O70": [7.61, 9.08, 9.07], "O71": [3.99, 6.8, 2.36], "O72": [4.2, 6.32, 5.82], "O73": [7.81, 3.28, 6.62], "O74": [9.55, 9.46, 2.18], "O75": [2.21, 4.11, 8.59], "O76": [9.97, 7.04, 10.69], "O77": [10.15, 0.45, 9.63], "O78": [0.04, 12.14, -0.8], "O79": [4.74, 3.26, 9.47], "O80": [6.17, 6.3, 8.95], "O81": [8.75, 0.69, 0.34], "O82": [6.63, 6.41, 0.06], "O83": [4.5, 4.07, 3.35], "O84": [7.11, 6.02, 4.21], "O85": [11.06, 3.02, 0.91], "O86": [7.36, 2.37, 10.06], "O87": [0.24, 6.95, 7.19], "O88": [5.2, 3.7, 0.49], "O89": [6.73, 9.67, 0.01], "O90": [1.15, 6.62, 0.94], "O91": [3.41, 9.48, 4.81], "O92": [10.41, 3.51, 3.92], "O93": [3.61, 9.33, -1.38], "O94": [6.29, -0.03, 4.3], "O95": [11.18, 3.22, 10.17], "O96": [3.25, 7.37, 8.6], "O97": [12.62, 5.98, 11.01], "O98": [12.51, -1.95, 6.03], "O99": [9.59, 9.13, 5.15], "O100": [1.11, 3.88, 2.87], "O101": [6.24, 9.04, 6.2], "O102": [10.73, 3.74, 7.1], "O103": [12.7, 9.93, 2.89], "O104": [10.87, 6.38, 4.28], "O105": [3.54, 0.73, 5.07], "H106": [4.24, 7.94, 6.79]}}, "gap_in_hse06_ev": 4.82, "gap_in_r2scan_ev": 3.8, "levels": [{"charges": "+1/0", "above_valence_edge_in_hse06_ev": 4.37, "below_conduction_edge_in_hse06_ev": 0.46, "above_valence_edge_in_r2scan_ev": 3.54}, {"charges": "0/−1", "above_valence_edge_in_hse06_ev": 2.0, "below_conduction_edge_in_hse06_ev": 2.82, "above_valence_edge_in_r2scan_ev": 1.24}, {"charges": "+1/−1", "above_valence_edge_in_hse06_ev": 3.18, "below_conduction_edge_in_hse06_ev": 1.64, "above_valence_edge_in_r2scan_ev": 2.39}], "vertical_levels": [{"from_charge": "0", "to_charge": "+1", "above_valence_edge_in_hse06_ev": 2.81, "below_conduction_edge_in_hse06_ev": 2.02}], "u_by_charge_in_hse06_ev": {"0": -2.36}, "gained_by_the_glass_itself_in_hse06_ev": 0.08, "states_in_hse06": [{"charge": "+1", "unpaired_electrons": 0, "carriers": "on or beside the defect", "lowest_of_the_charges_tried_at_fermi_levels": "below 3.18 eV", "formation_energy_in_hse06_ev": -3.43, "formation_energy_in_r2scan_ev": -2.6, "correction_included_in_hse06_ev": 0.09, "bonds_of_the_added_H": "O at 0.99, La at 2.81 Å", "other_minima": [{"uncorrected_energy_over_this_in_hse06_ev": 0.42, "unpaired_electrons": 0}], "unpaired_electrons_tried_in_either_method": [0], "starts": {"HSE06": 2, "r²SCAN": 25}, "largest_force_ev_per_angstrom": 0.029, "relaxed_positions_of_atoms_that_moved_over_0.15_angstrom": {"La1": [12.08, 4.74, 2.43], "La2": [-0.56, 11.42, 6.75], "La3": [1.21, 0.63, 0.98], "La4": [11.39, 8.33, 9.8], "La5": [2.77, 2.14, 7.09], "La6": [9.51, 4.8, 5.42], "La7": [4.71, 8.14, 3.68], "La8": [1.86, 7.01, 10.64], "La9": [0.96, 8.29, 2.3], "La10": [4.71, 6.92, 12.8], "La11": [8.23, 6.41, 8.76], "La12": [2.18, 8.43, 6.5], "La13": [8.23, 1.08, 5.57], "La14": [11.74, 1.56, 11.28], "La15": [8.11, 9.07, 6.43], "La16": [6.16, 4.12, 5.21], "La17": [12.45, 4.89, 8.73], "La18": [11.02, 11.09, 4.14], "La19": [6.6, 4.92, 1.8], "La20": [8.89, 7.45, 3.25], "La21": [12.28, 2.56, 5.55], "La22": [7.89, 1.27, 12.35], "La24": [8.62, 10.81, 9.46], "La25": [5.11, 1.37, 3.34], "La26": [5.33, 0.62, 9.99], "La27": [5.19, 10.99, 6.22], "La28": [4.09, 5.63, 8.0], "La29": [10.55, 10.46, 0.45], "La30": [2.17, 11.47, 4.15], "La31": [7.37, 10.56, 2.66], "La32": [6.23, 4.19, 10.76], "La33": [4.24, 10.6, 0.47], "La34": [5.33, 8.81, 9.34], "La35": [7.54, 8.18, -0.12], "La36": [2.11, 10.84, 9.71], "La37": [3.24, 3.83, 1.47], "La38": [2.62, 3.17, 10.6], "La39": [10.26, 4.91, 11.71], "La41": [11.39, 7.85, 6.01], "La42": [2.72, 5.17, 4.62], "O43": [14.01, 1.42, 10.08], "O44": [9.88, 9.68, 11.11], "O46": [6.06, 0.09, 1.57], "O47": [4.25, 3.94, 6.44], "O48": [10.48, 0.82, 6.16], "O49": [3.73, 11.9, 11.38], "O50": [4.29, 10.97, 8.45], "O51": [10.26, 9.57, 7.87], "O52": [6.95, 8.79, 4.18], "O53": [7.29, 2.59, 3.75], "O54": [8.42, 6.38, 1.18], "O55": [0.96, 10.03, 7.85], "O56": [4.08, 4.82, 11.76], "O57": [6.51, -1.2, 10.99], "O58": [13.77, 3.84, 7.03], "O59": [7.5, 11.31, 7.11], "O60": [12.74, 0.81, 4.03], "O61": [8.43, 4.35, 9.89], "O62": [3.93, 8.79, 14.45], "O63": [3.21, 0.29, 2.31], "O64": [1.41, 7.25, 4.42], "O65": [8.87, 3.27, 13.08], "O66": [12.97, 9.03, 11.46], "O67": [9.14, 6.85, 6.58], "O68": [1.12, 0.92, 5.98], "O69": [2.27, 2.71, 12.86], "O70": [7.64, 8.68, 8.92], "O71": [4.13, 6.12, 2.5], "O72": [4.02, 6.81, 5.8], "O73": [7.95, 3.27, 6.58], "O74": [8.92, 9.16, 1.6], "O75": [2.21, 4.87, 9.1], "O76": [9.56, 6.89, 10.51], "O77": [10.46, 0.6, 9.48], "O78": [-0.17, 12.05, -1.08], "O79": [4.59, 2.84, 9.52], "O80": [5.95, 6.15, 9.22], "O81": [9.28, 0.77, 0.42], "O82": [5.92, 6.17, -0.11], "O83": [4.56, 3.63, 3.51], "O84": [7.47, 5.61, 3.97], "O85": [10.87, 3.58, 0.73], "O86": [7.57, 1.43, 10.07], "O87": [0.1, 7.11, 7.1], "O88": [5.22, 3.04, 0.44], "O89": [5.78, 8.94, 1.35], "O90": [1.05, 6.7, 0.65], "O91": [3.57, 9.75, 5.06], "O92": [10.65, 3.43, 3.88], "O93": [3.28, 8.83, -1.05], "O94": [6.42, -0.1, 4.61], "O95": [11.12, 3.44, 10.03], "O96": [3.14, 7.74, 8.64], "O97": [12.2, 6.21, 10.86], "O98": [12.62, -1.95, 5.81], "O99": [9.8, 9.17, 4.76], "O100": [1.35, 4.07, 3.09], "O101": [5.68, 8.63, 6.88], "O102": [10.8, 3.98, 7.11], "O103": [12.2, 10.26, 2.3], "O104": [10.91, 6.43, 3.98], "O105": [3.91, 0.83, 5.47], "H106": [5.11, 7.94, 6.46]}}, {"charge": "0", "unpaired_electrons": 1, "carriers": "on or beside the defect", "formation_energy_in_hse06_ev": 0.93, "formation_energy_in_r2scan_ev": 0.94, "bonds_of_the_added_H": "O at 0.98, La at 2.74 Å", "atoms_with_most_spin": [{"atom": "H106", "spin": 0.33}, {"atom": "La16", "spin": 0.12, "from_the_added_atom_angstrom": 3.1, "bonds": "O at 2.28, O at 2.38, O at 2.39, O at 2.39, O at 2.52 Å"}, {"atom": "La11", "spin": 0.12, "from_the_added_atom_angstrom": 4.0, "bonds": "O at 2.27, O at 2.30, O at 2.38, O at 2.42, O at 2.45 Å"}], "other_minima": [{"uncorrected_energy_over_this_in_hse06_ev": -0.34, "unpaired_electrons": 1, "carriers": "some trapped elsewhere in the film"}], "unpaired_electrons_tried_in_either_method": [1], "starts": {"HSE06": 3, "r²SCAN": 23}, "largest_force_ev_per_angstrom": 0.007, "relaxed_positions_of_atoms_that_moved_over_0.15_angstrom": {"La1": [12.04, 4.72, 2.45], "La2": [-0.52, 11.42, 6.8], "La3": [1.22, 0.63, 1.01], "La4": [11.26, 8.27, 9.79], "La5": [2.74, 2.11, 7.1], "La6": [9.48, 4.85, 5.48], "La7": [4.7, 8.1, 3.67], "La8": [1.75, 7.01, 10.68], "La9": [1.15, 8.28, 2.2], "La10": [4.82, 6.87, 12.66], "La11": [8.06, 6.44, 8.78], "La12": [2.19, 8.44, 6.61], "La13": [8.3, 1.13, 5.59], "La14": [11.75, 1.56, 11.27], "La15": [8.24, 9.11, 6.52], "La16": [6.13, 4.15, 5.33], "La18": [11.05, 11.05, 4.12], "La19": [6.66, 4.8, 1.95], "La20": [8.89, 7.42, 3.18], "La21": [12.23, 2.55, 5.57], "La22": [7.84, 1.11, 12.39], "La24": [8.61, 10.83, 9.48], "La25": [5.13, 1.43, 3.26], "La26": [5.34, 0.64, 9.8], "La27": [5.27, 10.97, 6.13], "La28": [4.14, 5.39, 8.29], "La29": [10.49, 10.49, 0.44], "La30": [2.19, 11.47, 4.18], "La31": [7.39, 10.48, 2.94], "La32": [6.35, 4.02, 10.92], "La33": [4.24, 10.68, 0.33], "La34": [5.21, 8.66, 9.57], "La35": [7.46, 8.16, -0.01], "La36": [2.17, 10.62, 9.89], "La37": [3.23, 3.87, 1.54], "La38": [2.63, 3.07, 10.68], "La39": [10.17, 4.91, 11.7], "La41": [11.47, 7.81, 5.95], "La42": [2.67, 5.12, 4.67], "O43": [13.96, 1.52, 10.04], "O44": [9.8, 9.69, 11.12], "O46": [6.1, -0.16, 1.68], "O47": [4.18, 3.94, 6.5], "O48": [10.54, 0.73, 6.17], "O49": [3.79, 12.01, 11.3], "O50": [4.38, 10.74, 8.44], "O51": [10.22, 9.66, 7.96], "O52": [6.41, 8.39, 2.21], "O53": [7.31, 2.75, 3.6], "O54": [8.58, 6.26, 1.26], "O55": [1.02, 10.01, 7.89], "O56": [4.13, 4.71, 11.81], "O57": [6.63, -0.7, 11.1], "O58": [13.74, 3.81, 7.06], "O59": [7.54, 11.47, 7.15], "O60": [12.73, 0.8, 4.03], "O61": [8.41, 4.43, 9.84], "O62": [4.16, 8.78, 14.29], "O63": [3.21, 0.29, 2.31], "O64": [1.53, 7.28, 4.4], "O65": [8.82, 3.23, 12.99], "O66": [12.79, 8.98, 11.44], "O67": [9.34, 6.88, 6.74], "O68": [1.12, 0.91, 5.98], "O69": [2.22, 2.71, 12.95], "O70": [7.43, 8.78, 8.73], "O71": [3.9, 6.1, 2.4], "O72": [4.21, 6.77, 5.79], "O73": [7.95, 3.25, 6.59], "O74": [9.01, 9.24, 1.68], "O75": [2.12, 4.8, 9.25], "O76": [9.41, 6.94, 10.54], "O77": [10.38, 0.6, 9.51], "O78": [-0.14, 12.03, -1.06], "O79": [4.58, 2.92, 9.47], "O80": [5.84, 6.19, 9.6], "O81": [9.29, 0.76, 0.4], "O82": [5.99, 5.94, 0.06], "O83": [4.52, 3.7, 3.63], "O84": [7.45, 5.71, 4.09], "O85": [10.85, 3.55, 0.73], "O86": [7.44, 1.78, 10.17], "O87": [0.14, 7.11, 7.07], "O88": [5.21, 2.84, 0.74], "O89": [5.29, 8.74, -0.62], "O90": [0.93, 6.66, 0.62], "O91": [3.53, 9.73, 5.12], "O92": [10.59, 3.43, 3.92], "O93": [2.56, 9.06, -1.24], "O94": [6.45, 0.15, 4.63], "O95": [11.07, 3.42, 10.03], "O96": [3.22, 7.56, 8.58], "O97": [12.07, 6.21, 10.79], "O98": [12.59, -1.94, 5.86], "O99": [9.72, 9.16, 4.73], "O100": [1.3, 4.07, 3.17], "O101": [6.49, 9.3, 4.94], "O102": [10.79, 3.92, 7.12], "O103": [12.32, 10.22, 2.33], "O104": [10.9, 6.42, 4.01], "O105": [3.9, 0.79, 5.46], "H106": [5.09, 6.89, 6.21]}}, {"charge": "−1", "unpaired_electrons": 0, "lowest_of_the_charges_tried_at_fermi_levels": "above 3.18 eV", "formation_energy_in_hse06_ev": 2.94, "formation_energy_in_r2scan_ev": 2.18, "correction_included_in_hse06_ev": 0.05, "bonds_of_the_added_H": "La at 2.33, La at 2.42, La at 2.48, La at 2.50 Å", "unpaired_electrons_tried_in_either_method": [0], "starts": {"HSE06": 1, "r²SCAN": 18}, "largest_force_ev_per_angstrom": 0.04, "relaxed_positions_of_atoms_that_moved_over_0.15_angstrom": {"La27": [4.85, 11.04, 5.97], "La34": [5.36, 8.42, 8.88], "La36": [2.4, 10.95, 9.4], "O43": [13.48, 0.92, 9.87], "O50": [3.86, 12.24, 7.78], "O54": [9.59, 6.31, 1.55], "O75": [2.22, 3.94, 8.53], "O93": [3.78, 9.32, -1.49], "O96": [3.23, 7.12, 8.62], "H106": [3.75, 9.68, 7.76]}}]}